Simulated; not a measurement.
{"what": "the Si 2p XPS line, atom by atom", "series": ["the Si 2p line in this stack, by the atom's bonds and depth, with typical atoms of the commonest and the most unlike bondings"], "stack": "amorphous Al₂O₃ on amorphous SiO₂", "model": "The clean cell has 235 atoms and is 11.0 × 11.0 Å in the plane. It repeats 11 Å of amorphous Al₂O₃ and 13 Å of amorphous SiO₂, with no vacuum. The periodic stack has 11 Å of amorphous Al₂O₃ and 13 Å of amorphous SiO₂, with two abrupt interfaces and no hydrogen. Both glasses were melted and quenched together, with walls to keep their cations from mixing, on the learned potential NEP89, and then annealed on the learned potential PET-MAD, while a restraint kept the layers from polarising along the normal. This one was chosen from 8 that r²SCAN relaxed, by their energies, gaps, built-in fields and odd coordinations. r²SCAN aged it by keeping whichever of 140 local disturbances lowered it, and relaxed its atoms and its period at a fixed area. It is one model of many possible local structures.", "method": "XPS binding energies by ΔSCF in VASP 6.6.1, with plane waves to 420 eV and PAW potentials, in the screened hybrid HSE06, the meta-GGA r²SCAN and the GGA PBEsol, each self-consistent. A binding energy is the total energy with one core electron taken from one atom, less the ground state's, with the atoms held. The valence electrons relax about the hole. The hole is spherical and has no spin, and the other core electrons are frozen, so there are no multiplets, spin–orbit splittings, satellites or widths. The structures were relaxed beforehand in our DFT code's HSE06. The runs have the one k-point (¼, ¼, ¼). The electron leaves the cell, and the hole's periodic images are removed by this study's own solution of Komsa and Pasquarello's model, with the layers' calculated optical permittivities. That leaves a lone hole at its nearest interface, with the thick layer on each side going on for ever, and with any layer of under 8.5 Å between them as it is. No layer has free carriers. The PAW files are Al_GW, O and Si_GW. VASP's warning from BRMIX comes once, as a charged cell's run starts from neutral atoms' densities, and is harmless there. Where mixing didn't settle, a run went on by direct minimisation, and any error from FEXCP is that first try's.", "known_errors": "Against measurements, this study's HSE06 values (r²SCAN's at metals) were off on average by 0.32 eV (28.4%) in 55 shifts of atoms at interfaces or defects (with the right sign in 50 of the 51 of 0.3 eV or more), 0.33 eV (12.1%) in 16 shifts between layers (with the right sign in 16 of the 16 of 0.3 eV or more) and 0.42 eV (42% of a typical shift of 1 eV) in 38 lines counted from another element's or from a metal's Fermi level. Our marks are 25% with nine right signs in ten for each of the first two groups, and 0.5 eV for the third. By those, the first misses. Without GeO₂'s values, whose miss led us to change Ge's PAW file, the first group was 0.29 eV (26.6%) off, and the first misses. 49 more measured values have no calculated one. A measured peak's assignment to a bonding is itself often inferred, and some were measured on another shell, as Ga's and Ge's 3d. Of the shifts in the first two groups, Si's 36 were 0.20 eV (10.8%) off. As a test of the frozen core, HSE06's shifts between gas molecules were set against all-electron ΔSCF in PySCF: Si 2p was, on average over 5 shifts, 0.26 eV (12%) too large. In r²SCAN, a cell of twice the area moved six shifts in three clean stacks by up to 0.04 eV (4% of a shift of 1 eV), and a 4 × 4 mesh of k-points by up to 0.01. A shift between two layers includes this model's interface dipole. Its error can only be judged from the band offsets, which have the functional's own error too.", "conventions": "A shift is positive where the binding energy is higher, and counts from a layer's mean line in the clean stack: Si 2p from that of the amorphous SiO₂. A mean line is that of the layer's regular inner atoms, with their mean initial state and the mean screening of up to three of them. A shift's initial-state part is that of the core's Kohn–Sham level in the ground state, and its final-state part is the rest, which comes from how the hole is screened. Each binding energy is calculated as a difference from the same line in a gas, and put on an absolute scale by the measured Si 2p at 107.3 eV in SiH₄ (as given in Ozaki, arXiv:1607.05544, 2016). A shift uses no measured value. The valence edge of amorphous Al₂O₃ is its bulk's, at the layer's middle in the clean stack, in each functional's own bands, and a crystal's includes spin–orbit coupling. Its distance from this cell's last filled level is our DFT code's, with r²SCAN's for PBEsol. A measurement from the Fermi level is higher by that level's height over the edge. An IAO charge is an atom's charge in our DFT code's intrinsic atomic orbitals, in HSE06, without the hole. Atoms keep their numbers in the clean stack. A depth counts from the plane that divides two layers, which an interface's own atoms can lie on either side of. Interface 1 is amorphous Al₂O₃ under amorphous SiO₂. Interface 2 is amorphous Al₂O₃ over amorphous SiO₂.", "mean_lines": [{"line": "Si 2p", "layer": "amorphous SiO₂", "inner_atoms": 17, "of_which_a_hole_counts_in_the_mean": 3, "shift_eV": "the zero", "Si 2p binding energy from the valence edge of amorphous Al₂O₃, eV": {"HSE06": 100.19, "r²SCAN": 101.01, "PBEsol": 101.13}, "standard_deviation_of_their_initial_state_shifts_in_PBEsol_eV": 0.2, "slope_of_the_layer's_initial_state_shifts_along_z_in_PBEsol_eV_per_nm": -0.02, "part of the line that is screening by the other layers, in the continuum model, eV": -0.04}], "atoms_with_a_hole": [{"atom": "Si132", "place": "0.2 Å into the amorphous Al₂O₃ from interface 1", "bonds_angstrom": {"O128": 1.593, "O110": 1.605, "O65": 1.614, "O208": 1.682}, "iao_charge": 1.76, "Si 2p shift, eV": {"HSE06": -0.82, "r²SCAN": -0.82, "PBEsol": -0.81}, "parts_of_PBEsol's_shift_eV": {"initial_state": -0.62, "final_state": -0.19}}, {"atom": "Si136", "place": "1.9 Å into the amorphous SiO₂ from interface 1", "bonds_angstrom": {"O55": 1.589, "O53": 1.605, "O65": 1.623, "O219": 1.649}, "iao_charge": 1.82, "Si 2p shift, eV": {"HSE06": -0.24, "r²SCAN": -0.25, "PBEsol": -0.24}, "parts_of_PBEsol's_shift_eV": {"initial_state": -0.1, "final_state": -0.14}}, {"atom": "Si138", "place": "6.4 Å into the amorphous SiO₂ from interface 1", "bonds_angstrom": {"O78": 1.606, "O184": 1.626, "O61": 1.627, "O235": 1.65}, "iao_charge": 1.85, "Si 2p shift, eV": {"HSE06": 0.21, "r²SCAN": 0.21, "PBEsol": 0.2}, "parts_of_PBEsol's_shift_eV": {"initial_state": 0.21, "final_state": -0.01}}, {"atom": "Si145", "place": "6.1 Å into the amorphous SiO₂ from interface 2", "bonds_angstrom": {"O210": 1.598, "O127": 1.609, "O232": 1.62, "O233": 1.628}, "iao_charge": 1.84, "Si 2p shift, eV": {"HSE06": -0.1, "r²SCAN": -0.09, "PBEsol": -0.1}, "parts_of_PBEsol's_shift_eV": {"initial_state": -0.09, "final_state": -0.01}}, {"atom": "Si152", "place": "6.0 Å into the amorphous SiO₂ from interface 2", "bonds_angstrom": {"O109": 1.59, "O201": 1.622, "O232": 1.629, "O231": 1.636}, "iao_charge": 1.85, "Si 2p shift, eV": {"HSE06": -0.15, "r²SCAN": -0.15, "PBEsol": -0.14}, "parts_of_PBEsol's_shift_eV": {"initial_state": -0.15, "final_state": 0.01}}, {"atom": "Si135", "place": "0.3 Å into the amorphous Al₂O₃ from interface 2", "bonds_angstrom": {"O229": 1.585, "O68": 1.636, "O181": 1.649, "O114": 1.655}, "iao_charge": 1.82, "Si 2p shift, eV": {"HSE06": 1.16, "r²SCAN": 1.14, "PBEsol": 1.08}, "parts_of_PBEsol's_shift_eV": {"initial_state": 1.27, "final_state": -0.19}}], "agreement_of_the_functionals_on_those_shifts": {"margin": 0.1, "all methods": {"on_each_atom's_sign": {"agree": 5, "disagree": 0, "too_close_to_tell": 1}, "on_each_pair's_order": {"agree": 13, "disagree": 0, "too_close_to_tell": 2}}, "r²SCAN against HSE06": {"on_each_atom's_sign": {"agree": 5, "disagree": 0, "too_close_to_tell": 1}, "on_each_pair's_order": {"agree": 13, "disagree": 0, "too_close_to_tell": 2}, "mean_difference": -0.00333, "mean_absolute_difference_as_percent_of_the_mean_size": 1.5, "mean_absolute_difference_in_changes_between_atoms_as_percent_of_their_mean_size": 1.6}, "PBEsol against HSE06": {"on_each_atom's_sign": {"agree": 5, "disagree": 0, "too_close_to_tell": 1}, "on_each_pair's_order": {"agree": 13, "disagree": 0, "too_close_to_tell": 2}, "mean_difference": -0.0117, "mean_absolute_difference_as_percent_of_the_mean_size": 4.1, "mean_absolute_difference_in_changes_between_atoms_as_percent_of_their_mean_size": 4.5}}, "PBEsol's initial-state shifts of all the Si atoms, with no hole": [{"layer": "amorphous SiO₂", "bonded_to": "four O", "atoms": 35, "mean_eV": -0.02, "range_eV": [-0.62, 1.27]}], "median minutes for one hole on 32 CPUs, with each functional starting from the last one's orbitals": {"PBEsol": 3.1, "r²SCAN": 3.7, "HSE06": 14.2}, "run_times": ["single points of the ground state in VASP, in PBEsol, then r²SCAN, then HSE06 (235 atoms): 1,848 s on 32 vCPUs (AMD EPYC).", "single points with a core hole in VASP, in PBEsol, then r²SCAN, then HSE06, 6 runs (235 atoms): 1,118 to 1,351 s each on 32 vCPUs (AMD EPYC, Intel Xeon)."]}